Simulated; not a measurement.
{"formula": "Sr3PtAu", "space_group": "Cmmm", "property": "electric field gradients and quadrupole couplings", "method": {"name": "r²SCAN", "program": "dft", "known_error": "These runs use's own PAW data, which differ from the ground state's."}, "notes": ["The gradients are for atoms at rest. Vzz is the tensor's principal value of largest size. A coupling is the size of eQVzz/h, for the isotope's tabulated quadrupole moment Q (Stone, IAEA, INDC(NDS)-0833, 2021). A site's number counts its element's sites in the structure's order.", "Spin–orbit coupling is left out, which can move the gradients at and beside Pt and Au. In our tests it moved some heavy elements' by next to nothing, and Bi's in Bi₂Se₃ by over half.", "We haven't compared a gradient at Pt with measurement, so the known error doesn't cover it."], "caution": "Some of these results are doubtful; see the notes after them.", "structure": {"cell": {"a": 10.55, "b": 14.982, "c": 4.307}, "sites": [["Sr", "4i", 0, 0.3467, 0], ["Sr", "8q", 0.1832, 0.1231, 0.5], ["Pt", "4e", 0.25, 0.25, 0], ["Au", "2a", 0, 0, 0], ["Au", "2c", 0.5, 0, 0.5]], "relaxed_in": "r²SCAN", "starting_structure": "a calculated one from the Alexandria database"}, "values": {"sites": {"Sr1": {"Vzz_1e21_V_per_m2": 1.86, "asymmetry": 0.36, "isotope": "87Sr", "quadrupole_coupling_size_MHz": 13.7, "highest_NQR_line_MHz": 2.26}, "Sr2": {"Vzz_1e21_V_per_m2": 4.13, "asymmetry": 0.36, "isotope": "87Sr", "quadrupole_coupling_size_MHz": 30.4, "highest_NQR_line_MHz": 5.02}, "Pt": {"Vzz_1e21_V_per_m2": 8.14, "asymmetry": 0.79}, "Au1": {"Vzz_1e21_V_per_m2": -3.76, "asymmetry": 0.83, "Vzz_axis": "along b", "isotope": "197Au", "quadrupole_coupling_size_MHz": 49.7, "highest_NQR_line_MHz": 27.6}, "Au2": {"Vzz_1e21_V_per_m2": -20.4, "asymmetry": 0.41, "Vzz_axis": "along a", "isotope": "197Au", "quadrupole_coupling_size_MHz": 270, "highest_NQR_line_MHz": 139}}}, "ground_state": {"method": "r²SCAN", "program": "dft", "energy_above_hull_meV_per_atom": 104, "magnetic_order": "none"}, "notes_on_the_results": {"notes": ["At Au1, a coarser mesh of k-points changes the gradient by 9%.", "By Löwdin's projections in the DFT code, Au1's d orbitals hold 9.75 electrons, and dxy + dx²−y² − (dxz + dyz)/2 − dz² is −0.01, with z along the axis of Vzz; Au2's d orbitals hold 9.73 electrons, and dxy + dx²−y² − (dxz + dyz)/2 − dz² is −0.02, with z along the axis of Vzz. These counts move charge from anions to cations, so they compare only between sites with like neighbours, and to about 0.03 electron. A positive imbalance makes Vzz more positive, but uneven p orbitals, which aren't counted, often outweigh it.", "The gradient at Pt is what is left of large parts that cancel.", "The gradient at Au1 and Au2 is less sure than the known error says. Those of linear gold(I) were 11 to 38% too small, and those of square-planar gold(III) up to 1.9 mm/s off, most of all where the measured one is near zero.", "At Sr1, Sr2 and Pt, a coarser mesh of k-points may change the gradient by up to a quarter, or by 0.04 × 10²¹ V/m² where it is small.", "Where the asymmetry is near 1, Vzz's sign and axis say little.", "The remaining notes are on the crystal's structure and ground state.", "Another structure of this formula, one from Alexandria in space group P2_1/c, lies 87 meV per atom below the crystal."]}, "run_times": {"this_property": ["r²SCAN single point with electric field gradients (10 atoms, 1,152 k-points): 1.9 min on 4 vCPUs (Intel Xeon).", "r²SCAN single point with electric field gradients on a coarser k-mesh as a check (10 atoms, 576 k-points): 80 s on 4 vCPUs (Intel Xeon).", "r²SCAN single point (10 atoms, 288 k-points): 55 s on 4 vCPUs (Intel Xeon).", "Together these used 17 vCPU-minutes."]}}